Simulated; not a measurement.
{"material": "amorphous Zr₇₈Ti₂₂ oxide", "family": "amorphous high-κ oxides", "design": {"base": "Zr", "second": "Ti", "second_percent": 22, "third": null, "third_percent": 0, "fourth": null, "fourth_percent": 0, "nitrogen": 0}, "nominal_atomic_percent": {"O": 66.67, "Ti": 7.33, "Zr": 26.0}, "method": "One cell of this glass, which learned potentials quenched from the melt and DFT then relaxed. One cell's values scatter about the glass's. Springs kept the hot anions from pairing. So fast a quench leaves more disorder than a real glass has, and the composition may really crystallise or unmix. VASP then calculated the cells in r²SCAN+rVV10 at one k-point, without spin. A cell counts as relaxed if no force is over 0.15 eV/Å. A learned potential proposes how the ions follow a strain or a field, and directions in which it slides are pinned. That can leave one cell's modulus a fifth too high. The moduli are Voigt's averages, an upper bound. Neighbours are counted within 1.32 times the cation's usual distance to its three nearest anions, and their means are over the cations. The mean bond length averages each kind of bond's median. The formation energy is from the elements' crystals and molecules, whose runs had their own cutoff and k-meshes, with no correction. The electrons' responses are plain r²SCAN's. The spectrum is of independent electrons on a finer mesh, with the empty bands raised by HSE06's shift. Tauc's line is fitted where α is 30,000 to 200,000 per cm, and no gap is given where it ends well below the cells' lowest transitions. The index is at 633 nm, from ε∞ in a finite field, with that spectrum's dispersion.", "check_against_measurements": {"summary": "Against measurements on dense films and bulk glasses of oxides and oxynitrides, this method's mean error, and its root-mean-square error in a change, were: density 1% low and 5% (45 cases); Young's modulus 18% low and 21% (29 cases); index 1% high and 3% (34 cases); dielectric constant κ 3% low and 37% (76 cases); Tauc gap 13% low and 23% (31 cases, and 1 with no value). Over amorphous materials of all sorts, they were 1% high and 2% for 50 bond lengths, and 1% high and 13% for 53 coordination numbers. No formation energy or thermal conductivity was compared.", "properties": {"density": {"bar": "met", "least_change_taken_as_resolved": "12%"}, "Young's modulus": {"bar": "missed, with an error in a change of 21% (23% among films), against a bar of 11% and 64% for predicting no change", "least_change_taken_as_resolved": "26%"}, "refractive index": {"bar": "missed, with an error in a change of 4.1% among films, against a bar of 3.5% and 19% for predicting no change", "least_change_taken_as_resolved": "7%"}, "dielectric constant κ": {"bar": "missed, with an error in a change of 37% (45% among films), against a bar of 15% and 90% for predicting no change", "least_change_taken_as_resolved": "57%"}, "Tauc gap": {"bar": "missed, with an error in a change of 23%, against a bar of 9% and 39% for predicting no change", "least_change_taken_as_resolved": "26%"}, "mean bond length": {"bar": "missed, with an error in a change of 2.7% among films, against a bar of 2% and 22% for predicting no change", "least_change_taken_as_resolved": "4%"}, "mean coordination number": {"bar": "missed, with an error in a change of 13% (15% among films), against a bar of 10% and 69% for predicting no change", "least_change_taken_as_resolved": "17%"}}}, "known_limit": "In the comparison with measurements, five of nine films with much La or Zr had a calculated κ of 1.6 to 1.8 times the measured one, though two of LaLuO₃ had a third too little. So a rise in κ that comes from adding either may not be real.", "atoms_in_the_cell": {"O": 66, "Ti": 7, "Zr": 26}, "density_g_per_cm3": 5.416, "youngs_modulus_gpa": 125.797, "mean_coordination": 6.636, "mean_bond_length_angstrom": 2.119, "formation_energy_ev_per_atom": -3.599, "static_dielectric_constant": 25.729, "refractive_index": 2.274, "tauc_gap_ev": 4.272, "bulk_modulus_gpa": 132.18, "shear_modulus_gpa": 46.891, "electronic_dielectric_constant": 4.968, "hse06_gap_between_levels_at_gamma_ev": 4.319, "failures": [], "structure_from_the_learned_potential": {"cubic_cell_side_angstrom": 10.525, "positions_angstrom": {"O": [[5.238, 2.222, 1.146], [7.214, 4.02, 6.199], [0.296, 9.168, 6.779], [5.413, 9.979, 1.455], [8.438, 9.426, 5.904], [5.436, 5.079, 0.201], [5.843, 4.628, 2.689], [2.844, 10.399, 0.378], [10.466, 2.455, 3.89], [8.826, 8.923, 3.263], [3.215, 4.885, 1.516], [6.72, 6.046, 8.666], [6.289, 9.481, 4.004], [0.081, 0.566, 9.067], [9.801, 6.776, 6.384], [3.762, 2.046, 9.673], [3.206, 7.885, 2.633], [7.884, 3.657, 3.725], [8.244, 1.046, 4.047], [3.741, 7.179, 0.192], [1.881, 5.212, 4.27], [5.357, 0.002, 9.284], [7.385, 1.507, 6.415], [2.432, 10.412, 8.256], [5.586, 2.181, 4.071], [0.902, 6.753, 1.233], [0.174, 1.322, 1.28], [10.012, 1.994, 6.913], [0.256, 3.31, 9.934], [1.796, 2.44, 8.159], [9.258, 9.5, 0.84], [5.953, 9.968, 6.823], [0.791, 8.343, 9.824], [9.647, 6.421, 3.47], [2.427, 2.779, 3.496], [7.753, 3.685, 1.207], [4.002, 3.624, 5.505], [5.62, 3.409, 8.634], [0.418, 10.183, 4.473], [3.165, 4.599, 9.43], [8.527, 5.963, 0.699], [4.449, 1.528, 6.928], [0.49, 4.459, 2.111], [4.151, 8.078, 5.637], [6.446, 7.213, 2.492], [1.338, 7.607, 4.491], [7.748, 2.295, 9.455], [2.271, 2.861, 0.845], [1.851, 4.555, 6.756], [2.759, 10.233, 5.649], [2.459, 7.445, 7.386], [8.788, 4.568, 8.315], [4.569, 6.057, 4.284], [7.862, 10.403, 8.766], [7.228, 5.998, 4.676], [1.925, 2.065, 5.775], [3.3, 0.19, 3.266], [10.079, 4.217, 5.755], [0.611, 5.713, 9.028], [4.35, 5.451, 7.148], [7.876, 0.751, 1.557], [1.106, 9.371, 2.286], [8.93, 7.696, 8.632], [7.214, 8.271, 0.001], [6.86, 7.502, 6.615], [4.919, 8.11, 8.475]], "Ti": [[1.237, 3.624, 5.044], [0.829, 6.249, 3.08], [1.028, 2.725, 2.358], [7.209, 10.48, 5.334], [4.114, 3.565, 0.336], [2.272, 9.365, 3.804], [4.588, 0.548, 0.302]], "Zr": [[9.92, 8.322, 5.002], [5.935, 7.639, 4.781], [7.832, 5.42, 2.565], [0.546, 7.559, 7.951], [1.381, 4.857, 0.194], [8.754, 2.663, 5.379], [5.769, 4.256, 4.72], [2.243, 8.463, 0.79], [3.631, 3.349, 7.588], [1.005, 0.543, 6.922], [8.964, 0.808, 10.135], [4.519, 6.292, 2.01], [9.38, 7.647, 0.025], [6.304, 1.437, 8.1], [1.711, 1.426, 9.934], [3.016, 6.26, 5.784], [7.333, 4.316, 9.788], [9.869, 0.075, 2.767], [7.147, 9.141, 1.841], [6.947, 8.608, 8.45], [0.176, 3.836, 7.918], [7.996, 5.819, 6.823], [6.907, 2.301, 2.452], [3.93, 9.504, 7.249], [3.659, 1.551, 4.757], [4.679, 6.188, 9.025]]}}, "structure_relaxed_by_dft": {"cubic_cell_side_angstrom": 10.488, "positions_angstrom": {"O": [[5.213, 2.225, 1.147], [7.174, 3.992, 6.19], [0.292, 9.132, 6.761], [5.407, 9.971, 1.444], [8.387, 9.368, 5.912], [5.418, 5.06, 0.203], [5.821, 4.595, 2.684], [2.825, 10.362, 0.399], [10.423, 2.407, 3.852], [8.783, 8.9, 3.27], [3.201, 4.869, 1.503], [6.697, 6.036, 8.635], [6.257, 9.469, 3.976], [0.067, 0.561, 9.013], [9.77, 6.738, 6.359], [3.751, 2.038, 9.642], [3.171, 7.813, 2.637], [7.853, 3.646, 3.722], [8.211, 1.036, 4.039], [3.731, 7.158, 0.189], [1.912, 5.19, 4.222], [5.299, 10.486, 9.229], [7.361, 1.503, 6.392], [2.419, 10.389, 8.251], [5.571, 2.158, 4.087], [0.892, 6.719, 1.217], [0.205, 1.291, 1.249], [9.964, 1.991, 6.895], [0.228, 3.292, 9.905], [1.782, 2.441, 8.128], [9.237, 9.468, 0.852], [5.944, 9.935, 6.798], [0.786, 8.324, 9.788], [9.628, 6.412, 3.449], [2.43, 2.743, 3.461], [7.741, 3.672, 1.22], [3.947, 3.605, 5.469], [5.571, 3.416, 8.598], [0.417, 10.151, 4.479], [3.146, 4.593, 9.385], [8.496, 5.933, 0.681], [4.418, 1.504, 6.898], [0.481, 4.441, 2.111], [4.128, 8.083, 5.592], [6.439, 7.189, 2.485], [1.346, 7.568, 4.515], [7.693, 2.299, 9.433], [2.261, 2.855, 0.829], [1.85, 4.565, 6.724], [2.729, 10.2, 5.638], [2.479, 7.411, 7.387], [8.76, 4.554, 8.285], [4.562, 6.038, 4.266], [7.824, 10.386, 8.736], [7.22, 5.978, 4.659], [1.898, 2.063, 5.746], [3.312, 0.161, 3.253], [10.065, 4.199, 5.712], [0.597, 5.694, 8.996], [4.369, 5.431, 7.089], [7.863, 0.762, 1.556], [1.097, 9.311, 2.304], [8.897, 7.667, 8.583], [7.199, 8.248, 10.482], [6.813, 7.47, 6.586], [4.909, 8.088, 8.436]], "Ti": [[1.257, 3.614, 5.011], [0.858, 6.253, 3.071], [1.026, 2.702, 2.335], [7.18, 10.447, 5.315], [4.099, 3.554, 0.331], [2.281, 9.322, 3.828], [4.56, 0.551, 0.294]], "Zr": [[9.875, 8.295, 4.993], [5.92, 7.626, 4.758], [7.834, 5.397, 2.57], [0.558, 7.524, 7.922], [1.373, 4.837, 0.196], [8.727, 2.65, 5.349], [5.743, 4.248, 4.723], [2.231, 8.427, 0.788], [3.622, 3.344, 7.567], [0.98, 0.545, 6.906], [8.926, 0.824, 10.101], [4.519, 6.255, 2.012], [9.343, 7.618, 0.013], [6.281, 1.437, 8.071], [1.693, 1.399, 9.896], [3.013, 6.247, 5.752], [7.314, 4.32, 9.774], [9.853, 0.08, 2.754], [7.132, 9.116, 1.837], [6.936, 8.579, 8.406], [0.18, 3.836, 7.888], [7.96, 5.8, 6.8], [6.872, 2.293, 2.455], [3.921, 9.501, 7.244], [3.657, 1.54, 4.746], [4.656, 6.172, 8.982]]}}, "run_times": ["melt and quench on the learned potential PET-MAD-S 1.6 (with VASP's single points, to correct its pressure), 6 runs (99 to 102 atoms): 4,919 to 7,492 s each on 4 vCPUs (AMD EPYC, Intel Xeon).", "r²SCAN+rVV10 relaxation in VASP, 6 runs (99 to 102 atoms): 416 to 1,902 s each on 16 vCPUs (AMD EPYC, Intel Xeon).", "r²SCAN response to a field in VASP, 4 runs (99 to 102 atoms): 1,101 to 2,874 s each on 16 vCPUs (AMD EPYC, Intel Xeon).", "r²SCAN+rVV10 force constants in VASP, 4 runs (99 to 102 atoms): 539 to 2,205 s each on 16 vCPUs (AMD EPYC, Intel Xeon).", "r²SCAN+rVV10 elastic constants in VASP, 6 runs (99 to 102 atoms): 1,248 to 4,019 s each on 16 vCPUs (AMD EPYC, Intel Xeon).", "HSE06 levels in VASP, 4 runs (99 to 102 atoms): 237 to 352 s each on 16 vCPUs (AMD EPYC, Intel Xeon).", "r²SCAN optical spectrum in VASP, 4 runs (99 to 102 atoms): 729 to 1,103 s each on 16 vCPUs (AMD EPYC, Intel Xeon)."]}